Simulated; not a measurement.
{"step": "Al(N(CH3)2)3* + CuI* → Al(N(CH3)2)3I* + Cu*", "face": "θ-CuAl₂(101)", "about": "Part of a network of reactions for the thermal atomic layer deposition of CuAl2 on itself. The slab was cut from the crystal at rev-vdW-DF2's lattice (a = 6.044, c = 4.870 Å), and is 6.3 Å thick, with its lowest 42% of atoms held and Al and Cu outermost. In rev-vdW-DF2 its surface energy is 20% above that of the lowest face that was tried, (001), at chemical potentials midway between those of the film's equilibria with its two neighbouring solids. In rev-vdW-DF2's tests of this slab with Cl, CO and an adatom, a finer k-mesh than the energies' moved an energy of adsorption by up to 0.03 eV (2.5%), a wider cell (where the site was the same) by 0.01 eV (1.1%), and more held layers by 0.11 eV (10.4%), where the percentages are of those energies' mean size. By rev-vdW-DF2's static energies this ending would take up more Al even at the film's Al-poor limit, so a lone fragment here binds to a face that would probably be partly covered. The film is taken to be this form of the crystal, though it may grow in another, or be amorphous.", "method": "Plane-wave PAW DFT in our DFT code. rev-vdW-DF2 made the structures and vibrations, from starts that learned potentials proposed, and r²SCAN+rVV10, optB88-vdW and RPBE are single points on those structures. optB88-vdW is close kin to rev-vdW-DF2, so their agreement shows little, and RPBE has no dispersion, so it binds large fragments too weakly. A star marks what is adsorbed. Each fragment is alone in its cell on a clean face, where a film that grows is crowded and rough. Energies are electronic, with no zero-point energy unless they say so. The slab is Al64Cu32, with its lowest 40 atoms held, in a cell of 1.88 nm² by 25 Å, with a dipole correction. Its k-mesh is 2×2 shifted for structures and 2×2 shifted for energies, which are extrapolated from a Gaussian smearing of 0.2 eV. Each energy had a search for lower electronic states. rev-vdW-DF2's also tested for a magnet, and the other methods have spin only where it found one. Wavenumbers are with the slab held still, so by the reduced mass the stretch of a bond to one of its atoms is too low, by up to about half where that atom is much the lighter. Reactants and products are each at their lowest found, and apart, from runs that aren't among those timed here. For a metal complex that any cycle doses, a whole silane, H2, O2, O3 and N2O, that is only among the forms in which it lands from the gas. Atoms count as bonded within 1.22 times the sum of their covalent radii plus 0.1 Å, and hollows of different stacking aren't told apart.", "search": "The learned potential PET-MAD began 36 scans and 80 guesses with the bonds half made, and refined the lowest. Another learned potential climbed from 32 copies of the lowest tops. DFT tried 1 of the lowest paths, and a lower one may exist. Moves between sites and conformers are taken to be faster than the step. One calculator jumped between all these structures, which is the likely cause of any warning on its trajectory's energy.", "known_errors": ["Against 15 barriers of small molecules on Ru, Rh, Ir and NiAl, derived from measurements (three are those of functionals that match molecular beams, one of them RPBE), the mean absolute error was 0.41 eV (46% of the mean size) in rev-vdW-DF2, 0.50 (55%) in r²SCAN+rVV10, 0.35 (39%) in optB88-vdW and 0.16 (18%) in RPBE. On average rev-vdW-DF2 put the 7 from the gas 0.56 eV (77%) too low, the 5 splittings on the surface 0.29 eV (31%) too low and the 3 recombinations 0.28 eV (22%) too high. In rev-vdW-DF2, 29 differences between them of over 0.2 eV (0.87 on average) were 58% off, and 86% had the right sign. So rev-vdW-DF2 missed our pass mark (0.2 eV and 25%, with differences under 50% off and 85% right in sign). RPBE met it. Trends between faces are barely tested. No measured case had a halogen, a precursor or a large ligand, or was on Mo or a silicide.", "In all 26 whole reactions that were checked against tabulated enthalpies (of metal halides, carbonyls and RuO₄), all four methods put the way from the gaseous precursor to the film too far uphill, by a mean 1.6 to 1.9 eV a molecule (47% to 57% of the mean size). Their spread doesn't show this error, and how it's shared among the steps is unknown.", "A random 162 steps were searched again on PET-MAD alone, about three times as hard and from another seed. In rev-vdW-DF2 its top was over 0.1 eV lower (about 14% of a typical barrier) in 24, and that much higher in 11. Only 10 of the lower ones were converged saddles that lead to the products, and those were at most 0.5 eV lower.", "As a test of the program alone, VASP made r²SCAN+rVV10 single points on the same structures for 1099 steps of smaller fragments without spin. Its barriers differed from our DFT code's by a mean 0.004 eV (0.6% of their mean size), and by at most 0.03."], "outcome": "On the lowest proposed path DFT couldn't converge this step's saddle, so the barrier is only an estimate, which may be too high or too low. The top is no stationary point: DFT relaxed it with its reacting coordinates held where PET-MAD's path was highest, and with springs on any other bond within the adsorbate that was about to part. ", "reaction_energy_eV": {"rev-vdW-DF2": 0.28, "r²SCAN+rVV10": 0.38, "optB88-vdW": 0.25, "RPBE": 0.55, "range": "0.30 eV, 82% of their mean size (0.13 eV without RPBE)", "signs": "agree"}, "in_rev-vdW-DF2": {"apart": {"Al(N(CH3)2)3*": "Al to 2 Al and 1 Cu; N to 1 Al (×2)", "CuI*": "Cu to 5 Al and 1 Cu; I to 1 Al", "Al(N(CH3)2)3I*": "Al to 2 Al and 1 Cu; N to 1 Al (×3)", "Cu*": "Cu to 5 Al and 1 Cu"}, "at_the_top": {"bonds_to_the_slab_Å": {"Al1–Cu(s)": [2.46], "Al1–Al(s)": [2.9, 3.01], "N6–Al(s)": [2.02], "N15–Al(s)": [2.0], "Cu29–Cu(s)": [2.36], "Cu29–Al(s)": [2.42, 2.57]}, "own_bonds_Å": {"Al1–N6": 2.02, "C2–N6": 1.49, "N6–C7": 1.49, "Al1–N15": 2.02, "C11–N15": 1.48, "N15–C16": 1.49, "Al1–N24": 1.8, "C20–N24": 1.45, "N24–C25": 1.45, "Cu29–I30": 2.54}, "bader_charge_e": -1.16, "bader_charges_e": {"Al1": 2.24, "C2": 0.29, "N6": -1.48, "C7": 0.28, "C11": 0.28, "N15": -1.5, "C16": 0.27, "C20": 0.35, "N24": -1.4, "C25": 0.36, "Cu29": -0.37, "I30": -0.44}, "work_function_eV": {"clean": 4.58, "with_it": 4.45}, "d_band_centre_of_the_bonded_atoms_when_clean_eV": -3.3, "largest_move_of_a_slab_atom_Å": 0.63, "wavenumbers_cm-1": "16 35 52 60 79 86 87 101 115 123 140 151 157 162 183 195 204 213 218 220 224 245 248 252 269 295 309 334 351 358 383 441 478 493 504 622 870 874 969 1000 1007 1051 1061 1066 1071 1072 1085 1113 1122 1137 1156 1182 1196 1249 1371 1384 1390 1399 1403 1408 1410 1413 1415 1416 1419 1426 1433 1440 1446 1453 1462 1465 2829 2833 2868 2876 2897 2900 2901 2907 2931 2948 2956 2959 2962 2972 2980 2995 3003 3050"}}, "notes": ["Whatever has over nine atoms other than H is in a wider cell than the rest. Each energy is taken against its own cell's clean slab."], "run_times": ["a search for a fragment's poses with the learned potential PET-MAD (124 atoms): 2,569 s on 16 vCPUs (AMD EPYC).", "a search for a step's saddles with the learned potential PET-MAD (126 atoms): 5,038 s on 16 vCPUs (AMD EPYC).", "rev-vdW-DF2 search for a saddle and its ends in our DFT code, with the learned potential PET-MAD choosing the steps (126 atoms): 3,000 s on 16 vCPUs (AMD EPYC).", "rev-vdW-DF2 relaxation of a slab in our DFT code (96 atoms): 142 s on 16 vCPUs (Intel Xeon).", "rev-vdW-DF2 single point on a slab in our DFT code, with a search for lower electronic states, 3 runs (96 to 126 atoms): 40 to 202 s each on 16 vCPUs (Intel Xeon).", "r²SCAN+rVV10 single point on a slab in our DFT code, with a search for lower electronic states, 2 runs (96 to 126 atoms): 136 to 167 s each on 16 vCPUs (AMD EPYC, Intel Xeon).", "optB88-vdW single point on a slab in our DFT code, with a search for lower electronic states, 2 runs (96 to 126 atoms): 31 to 47 s each on 16 vCPUs (AMD EPYC).", "RPBE single point on a slab in our DFT code, with a search for lower electronic states, 2 runs (96 to 126 atoms): 27 to 37 s each on 16 vCPUs (AMD EPYC).", "searches for saddles and their ends with a learned potential, and not DFT (126 atoms): 29 s on one shared H100.", "rev-vdW-DF2 force constants of an adsorbate by finite differences in our DFT code, 5 runs (126 atoms): 736 to 1,817 s each on 16 vCPUs (AMD EPYC, Intel Xeon)."]}